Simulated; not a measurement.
{"formula": "Sr2ZnAs2", "space_group": "Cmc2_1", "property": "Seebeck coefficient against doping and temperature", "of": {"carriers": "holes"}, "method": {"name": "Boltzmann equation at a constant relaxation time, on HSE06's bands with spin–orbit coupling, as our own script fitted them to its levels and r²SCAN's", "program": "The DFT code and BoltzTraP2 26.3.1", "known_error": "In our tests on 16 doped crystals with gaps under 1 eV in r²SCAN, it missed 66 measured coefficients by 20 μV/K in the median, and nine in ten by under 70. Our checks add no k-points between the lines that a note describes, so a value can occasionally be off by several times what they show, above all where many bands cross near an edge, as in a supercell."}, "notes": ["Each mass is that of one parabolic band with as many holes and the same conductivity or Seebeck coefficient.", "The values without an axis are for grains of all orientations side by side.", "While one sign of carrier conducts, the coefficient depends on how the relaxation time changes with energy, and not on its length. The second set of values has scattering in proportion to the density of states, which in doped crystals missed measurements by more, nearly always falling short, and sometimes had the wrong sign.", "Doping only moves the Fermi level in the static crystal's bands, which is crude at 10²¹ per cm³. Phonon drag and polarons are left out, and whether the crystal can be so doped or so heated isn't calculated."], "caution": "The crystal's structure or ground state is in some doubt; see the notes after the results.", "values": {"net_doping_per_cm3": [1e+18, 1e+19, 1e+20, 1e+21], "seebeck_coefficient_microvolt_per_K": {"300 K": [398, 213, 90, 32], "600 K": [524, 330, 167, 65], "900 K": [601, 407, 226, 94]}, "seebeck_coefficient_with_scattering_by_density_of_states_microvolt_per_K": {"300 K": [326, 144, 32, 0], "600 K": [432, 239, 80, 9], "900 K": [489, 305, 128, 23]}, "seebeck_coefficient_by_axis_microvolt_per_K": {"a": {"300 K": [393, 207, 83, 30], "600 K": [513, 320, 158, 64], "900 K": [592, 397, 218, 94]}, "b": {"300 K": [402, 218, 94, 28], "600 K": [526, 332, 164, 58], "900 K": [597, 402, 219, 88]}, "c": {"300 K": [422, 238, 113, 40], "600 K": [563, 369, 199, 72], "900 K": [635, 442, 256, 98]}}, "conductivity_over_relaxation_time_1e18_per_ohm_m_s": {"300 K": [0.066, 0.62, 4.8, 31], "600 K": [0.052, 0.51, 4.5, 30], "900 K": [0.043, 0.43, 4.0, 28]}, "conductivity_over_relaxation_time_by_axis_1e18_per_ohm_m_s": {"a": {"300 K": [0.13, 1.2, 8.6, 49], "600 K": [0.095, 0.92, 7.8, 47], "900 K": [0.075, 0.74, 6.7, 45]}, "b": {"300 K": [0.045, 0.43, 3.5, 19], "600 K": [0.036, 0.36, 3.2, 19], "900 K": [0.03, 0.3, 2.8, 18]}, "c": {"300 K": [0.023, 0.23, 2.4, 24], "600 K": [0.024, 0.24, 2.4, 23], "900 K": [0.024, 0.24, 2.4, 21]}}, "undoped_seebeck_coefficient_microvolt_per_K": {"600 K": -464, "900 K": -312}, "undoped_seebeck_coefficient_with_scattering_by_density_of_states_microvolt_per_K": {"600 K": -886, "900 K": -593}, "undoped_seebeck_coefficient_by_axis_microvolt_per_K": {"a": {"600 K": -140, "900 K": -182}, "b": {"600 K": -549, "900 K": -289}, "c": {"600 K": -784, "900 K": -503}}, "undoped_conductivity_over_relaxation_time_1e18_per_ohm_m_s": {"600 K": 4.7e-05, "900 K": 0.0034}, "undoped_conductivity_over_relaxation_time_by_axis_1e18_per_ohm_m_s": {"a": {"600 K": 5.5e-05, "900 K": 0.0044}, "b": {"600 K": 4e-05, "900 K": 0.0025}, "c": {"600 K": 4.5e-05, "900 K": 0.0033}}, "undoped_carriers_of_each_sign_per_cm3": {"600 K": 240000000000000.0, "900 K": 2.2e+16}, "fermi_level_below_the_valence_band_top_eV": {"300 K": [-0.05, 0.01, 0.13, 0.37], "600 K": [-0.18, -0.05, 0.1, 0.36], "900 K": [-0.33, -0.15, 0.05, 0.34]}, "conductivity_mass_in_electron_masses": {"300 K": [0.43, 0.45, 0.58, 0.91], "600 K": [0.54, 0.56, 0.63, 0.95], "900 K": [0.65, 0.66, 0.71, 1.0]}, "seebeck_mass_in_electron_masses": {"300 K": [0.48, 0.5, 0.69, 1.1], "600 K": [0.63, 0.65, 0.77, 1.1], "900 K": [0.78, 0.79, 0.86, 1.1]}, "highest_power_factor_over_relaxation_time_1e10_W_per_m_K2_s": {"300 K": 4.4, "600 K": 14, "900 K": 26}, "doping_at_that_power_factor_per_cm3": {"300 K": 3e+20, "600 K": 3e+20, "900 K": 5e+20}, "seebeck_coefficient_at_that_power_factor_microvolt_per_K": {"300 K": 64, "600 K": 107, "900 K": 129}, "with_a_coefficient_of_at_least_100_microvolt_per_K": {"highest_power_factor_over_relaxation_time_1e10_W_per_m_K2_s": {"300 K": 3.8}, "doping_at_that_power_factor_per_cm3": {"300 K": 7e+19}, "seebeck_coefficient_at_that_power_factor_microvolt_per_K": {"300 K": 101}}, "gap_of_these_bands_eV": 1.12}, "structure": {"cell": {"a": 4.323, "b": 16.443, "c": 7.539}, "sites": [["Sr", "4a", 0, 0.0326, 0], ["Sr", "4a", 0, 0.2065, 0.3288], ["Zn", "4a", 0, 0.4075, 0.1462], ["As", "4a", 0, 0.1659, 0.7259], ["As", "4a", 0, 0.4372, 0.7949]], "relaxed_in": "r²SCAN+rVV10", "starting_structure": "a calculated one from the Open Quantum Materials Database"}, "ground_state": {"method": "r²SCAN+rVV10", "program": "dft", "energy_above_hull_meV_per_atom": 5, "magnetic_order": "none"}, "notes_on_the_results": {"notes": ["The bands are r²SCAN's, corrected by a fit to HSE06's own levels at 42 k-points. Near the edges the fit misses a point that is left out of it by about 2 meV, on average.", "The bands have a gap of 1.12 eV, against a gap of 0.85 eV in r²SCAN with spin–orbit coupling.", "Within 0.3 eV of their top, the valence bands have maxima at Γ (one valley) and at Γ (one valley, 0.14 eV lower).", "The sums count the calculated bands' states within 1.2 eV of the band edges, with BoltzTraP2's limit on the Fermi function's argument (fd._FD_XMAX) set to 60. For the second set, our script finds the mean squared velocity at each energy in bins of 0.005 meV, on up to eight randomly shifted k-meshes.", "BoltzTraP2 interpolated the bands from 327 k-points that symmetry leaves distinct, and misses further points near the edges by about 1 meV. The crystal's lattice planes lie up to 8.2 Å apart, so each k-point near a band edge was put on a line of 16 across the zone, at right angles to those planes. As a check, the sums were repeated with lines of half as many, and with a Fourier series that is smoother from one line to the next, each time with other random shifts. That changes the given tables of Seebeck coefficients and conductivities by 1% or less, with a coefficient's size taken as at least 86 μV/K and at most 500.", "At 900 K and light doping, the undoped crystal's own electrons and holes shrink the second set's values. Those values then hang on the gap.", "The undoped values hang on the gap, and the coefficient above all on the assumption that electrons and holes have the same relaxation time. At 600 and 900 K they hold only for a perfect crystal, since a real one's defects can outnumber so few carriers. At 300 K so few carriers cross the gap that they aren't given.", "The highest power factor is sought among the dopings of 10¹⁷ to 10²¹ per cm³ that give the coefficient the carriers' own sign, and leave the Fermi level within 0.5 eV of the gap. At 300 K its coefficient is under 100 μV/K in size, so the carriers' own conduction of heat would leave a poor thermoelectric.", "The remaining notes are on the crystal's structure and ground state.", "The crystal lies 5 meV per atom above another structure of this formula, one built by analogy with a form of Ba₂ZnAs₂, in space group Ibam.", "At its size, the gap in r²SCAN+rVV10 is typically 20 to 40% too narrow, by our tests, and can be under half the real one."]}, "run_times": {"this_property": ["r²SCAN single point, 2 runs (10 atoms): 11 s (40 k-points) and 16 s (160 k-points) on 4 vCPUs (AMD EPYC).", "r²SCAN single point with band energies (10 atoms, 80 k-points, bands at 130 k-points): 14 s on 16 vCPUs (AMD EPYC).", "r²SCAN single point with band energies (10 atoms, 80 k-points, bands at 5 k-points): 16 s on 4 vCPUs (AMD EPYC).", "r²SCAN+SOC single point with band energies, 6 runs (10 atoms, 80 k-points): from 16 s (bands at 4 k-points) to 46 s (bands at 61 k-points) on 16 vCPUs (AMD EPYC), summing to 2.9 min.", "Gaussian-process model of a hybrid's correction to the bands, 3 runs: 1 to 2 s each on 4 vCPUs (AMD EPYC), summing to 5 s.", "HSE06+SOC single point with band energies, 4 runs (10 atoms, 36 k-points, light settings): from 77 s (bands at 6 k-points) to 1.9 min (bands at 9 k-points) on 32 vCPUs (AMD EPYC), summing to 5.8 min.", "r²SCAN+SOC single point with band energies, 2 runs (10 atoms, 80 k-points, bands at 106 k-points): 44 to 66 s each on 16 vCPUs (Intel Xeon).", "BoltzTraP2, band interpolation and Boltzmann transport, 3 runs (10 atoms, 16 bands): from 19 s to 26 s (both of those: 327 irreducible k-points) on 4 vCPUs (AMD EPYC), summing to 68 s.", "BoltzTraP2, band interpolation and search for valleys (10 atoms, 16 bands, 121 irreducible k-points): 7 s on 4 vCPUs (AMD EPYC).", "Together these used 4.5 vCPU-hours."]}}